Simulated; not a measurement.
{"formula": "HgC12N6H8Br2", "space_group": "P-1", "property": "dielectric response", "method": {"name": "r²SCAN perturbation theory for the field, and r²SCAN+rVV10 finite displacements for the vibrations, at 0 K", "program": "dft"}, "notes": ["Harmonic stretches of bonds to H lie several per cent above the real ones.", "In our tests on crystals that have gaps under 1.5 eV and no Pb or Bi, the electronic permittivity was up to 40% off.", "Any group that turns in the real crystal, and would add to the static permittivity, is held here in one orientation.", "The indices and the reflectance, at normal incidence, hold well below the gap and above the vibrations, and the polarisability is by Clausius and Mossotti's relation. A single permittivity is a mean over directions, and the single index and the reflectance follow from the mean electronic permittivity. The principal indices are listed lowest first, and the birefringence is their spread.", "Tensors have x along a and y in the plane of a and b, and a Born tensor is that of the atom at its site's listed position, with a row for each direction of the field. An element's sites are numbered in the structure's order.", "The listed frequencies are harmonic, at Γ and transverse, with each degenerate set given once. Stability away from Γ wasn't calculated.", "The values leave out spin–orbit coupling.", "The remaining notes are on the crystal's structure and ground state.", "The gap in r²SCAN+rVV10 is typically 20 to 30% too narrow, by our tests."], "caution": "Some of these results are doubtful; see the notes after them.", "structure": {"cell": {"a": 7.424, "b": 7.664, "c": 7.414, "alpha": 114.87, "beta": 92.88, "gamma": 109.2}, "sites": [["Hg", "1a", 0, 0, 0], ["C", "2i", 0.1505, 0.5072, 0.4194], ["C", "2i", 0.3263, 0.5156, 0.3344], ["C", "2i", 0.3436, 0.486, 0.8101], ["C", "2i", 0.3441, 0.2986, 0.6652], ["C", "2i", 0.4886, 0.703, 0.4099], ["C", "2i", 0.4871, 0.3349, 0.1221], ["N", "2i", 0.0037, 0.3211, 0.3566], ["N", "2i", 0.1489, 0.6869, 0.5625], ["N", "2i", 0.3252, 0.3353, 0.1908], ["H", "2i", 0.216, 0.4944, 0.8724], ["H", "2i", 0.2153, 0.1555, 0.6087], ["H", "2i", 0.4844, 0.8446, 0.5277], ["H", "2i", 0.482, 0.1858, 0.0073], ["Br", "2i", 0.1383, 0.8291, 0.1652]], "relaxed_in": "r²SCAN+rVV10", "starting_structure": "a measured one from the Crystallography Open Database"}, "values": {"static_permittivity": 5.12, "electronic_permittivity": 3.57, "ionic_permittivity": 1.55, "refractive_index": 1.89, "principal_refractive_indices": [1.711, 1.814, 2.121], "birefringence": 0.41, "reflectance_below_the_gap": 0.095, "electronic_polarisability_Å3_per_formula_unit": 38.8, "static_permittivity_tensor": [[5.04, 0.5, -0.23], [0.5, 4.88, 1.11], [-0.23, 1.11, 5.44]], "electronic_permittivity_tensor": [[4.25, 0.26, -0.5], [0.26, 3.25, 0.06], [-0.5, 0.06, 3.22]], "born_charges_e": [{"site": "Hg", "mean": 2.25, "tensor": [[1.62, -0.39, 0.48], [-0.26, 2.71, 0.59], [0.63, 0.51, 2.41]]}, {"site": "C1", "mean": 0.78, "tensor": [[1.76, 0.04, -0.29], [0.32, 0.02, -0.68], [-0.26, -0.67, 0.55]]}, {"site": "C2", "mean": 0.04, "tensor": [[-0.18, 0.21, 0.18], [-0.22, 0.16, 0.15], [-0.02, 0, 0.14]]}, {"site": "C3", "mean": -0.17, "tensor": [[-0.09, 0.47, 0.33], [-0.1, -0.19, -0.05], [-0.09, -0.31, -0.24]]}, {"site": "C4", "mean": 0.11, "tensor": [[0.28, 0.1, -0.11], [0.23, 0.12, 0.06], [0.04, 0.14, -0.08]]}, {"site": "C5", "mean": -0.21, "tensor": [[-0.41, -0.19, 0.08], [-0.19, -0.16, 0.08], [-0.02, -0.02, -0.05]]}, {"site": "C6", "mean": 0.0, "tensor": [[-0.35, -0.54, -0.26], [0, 0.1, 0.08], [0.21, 0.3, 0.24]]}, {"site": "N1", "mean": -0.34, "tensor": [[-0.5, -0.37, -0.23], [0.37, -0.07, -0.1], [0.16, 0.5, -0.44]]}, {"site": "N2", "mean": -0.4, "tensor": [[-0.71, 0.51, 0.48], [-0.42, -0.07, 0.47], [-0.07, -0.18, -0.41]]}, {"site": "N3", "mean": -0.56, "tensor": [[-0.34, -0.35, -0.38], [-0.09, -0.75, -0.35], [-0.08, -0.06, -0.59]]}, {"site": "H1", "mean": 0.19, "tensor": [[0.17, -0.03, -0.05], [0.02, 0.24, 0.05], [-0.03, -0.02, 0.15]]}, {"site": "H2", "mean": 0.14, "tensor": [[0.09, -0.04, -0.03], [-0.03, 0.09, -0.05], [-0.08, 0, 0.24]]}, {"site": "H3", "mean": 0.16, "tensor": [[0.2, 0.06, 0.11], [0.02, 0.16, -0.05], [0.09, -0.01, 0.14]]}, {"site": "H4", "mean": 0.09, "tensor": [[0.14, 0.11, 0.05], [0, 0.1, -0.05], [0.01, -0.08, 0.03]]}, {"site": "Br", "mean": -0.96, "tensor": [[-0.88, 0.22, -0.14], [0.25, -1.11, 0.14], [-0.17, 0.15, -0.88]]}], "infrared_active_frequencies_cm-1": [51, 60, 62, 79, 99, 109, 124, 132, 175, 217, 318, 388, 409, 419, 438, 590, 636, 743, 762, 819, 933, 1001, 1016, 1038, 1046, 1062, 1074, 1114, 1147, 1166, 1270, 1320, 1362, 1407, 1460, 1500, 1599, 1607, 3139, 3170, 3179, 3210], "permittivity_that_each_adds": [0.47, 0.25, 0.29, 0.09, 0.05, 0.05, 0.09, 0.06, 0.0, 0.08, 0.0, 0.0, 0.0, 0.02, 0.0, 0.03, 0.0, 0.0, 0.0, 0.01, 0.0, 0.0, 0.0, 0.0, 0.0, 0.0, 0.0, 0.0, 0.0, 0.0, 0.0, 0.0, 0.0, 0.02, 0.0, 0.0, 0.0, 0.0, 0.0, 0.0, 0.0, 0.0], "other_optical_frequencies_cm-1": [39, 66, 90, 104, 117, 139, 160, 167, 216, 252, 339, 412, 504, 542, 635, 679, 692, 763, 802, 841, 868, 940, 1005, 1019, 1045, 1056, 1082, 1113, 1158, 1292, 1325, 1352, 1435, 1459, 1479, 1504, 1602, 1608, 3137, 3170, 3179, 3209], "highest_polar_longitudinal_frequency_cm-1": 3210}, "ground_state": {"method": "r²SCAN+rVV10", "program": "dft", "energy_above_hull_meV_per_atom": 337, "magnetic_order": "none"}, "notes_on_the_results": {"notes": ["The least direct gap is only 1.36 eV in r²SCAN+rVV10, whose gaps are usually too narrow, so the electronic permittivity and the figures that grow with it may be too large. In our tests r²SCAN's ε∞ was 7% above measurement in GaAs, but 29% in Cu₂O, whose band edge has d states.", "Of the 1.55 that the ions add to the mean permittivity, 0.47 comes from the vibration at 51 cm⁻¹ (kinetic energy 58% Hg, 22% Br and 15% C), 0.29 from that at 62 cm⁻¹ (53% Hg, 26% Br and 16% C) and 0.25 from that at 60 cm⁻¹ (35% C, 33% Hg and 23% Br). The polar vibrations' mean frequency, weighted by what each adds and taken over inverse squares, is 66 cm⁻¹.", "The lowest optical vibration's kinetic energy is 75% Br and 16% C, and the highest one's 92% H.", "The structure's symmetry forbids piezoelectricity.", "The remaining notes are on the crystal's structure and ground state.", "Its volume ends 6% smaller and its cell's c ends 6% shorter than in the measured structure from which it began. The calculation leaves out thermal and zero-point expansion."], "on_the_method": {"known_error": "In our tests against measurements, in r²SCAN, electronic permittivities of main-group and closed-shell compounds were typically 4% too high (65 crystals), and static ones under 20 were 4% off (85, mostly measured at room temperature), but no tested crystal was molecular or hydrogen-bonded."}}, "run_times": {"this_property": ["r²SCAN+rVV10 finite-difference Γ-point phonons with their ground state, 2 runs (29 atoms): 23 min (72 k-points) and 56 min (294 k-points) on 16 vCPUs (Intel Xeon).", "r²SCAN DFPT permittivity and Born charges with their ground state (29 atoms, 72 k-points, further k-points of its own for the field's response): 81 s on 16 vCPUs (Intel Xeon).", "Together these used 21 vCPU-hours."]}}